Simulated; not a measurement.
{"formula": "La3Ta2N5S2", "space_group": "I4/mmm", "property": "effective masses", "method": {"name": "r²SCAN without spin–orbit coupling or phonons, as the bare bands' conductivity masses, averaged over each edge's carriers at 300 K", "program": "The DFT code and BoltzTraP2 26.3.1", "known_error": "In our tests against HSE06 with spin–orbit coupling, r²SCAN's mean masses were 8% off for the electrons of 12 semiconductors and 13% off for the holes of nine, which were mostly too light."}, "notes": ["A carrier's mass is the harmonic mean over directions.", "The distance to the next band is the least at one k-point, among the states within 0.1 eV of the edge.", "Spin–orbit coupling on its heavy atoms can change the masses markedly.", "Values are capped at 50 mₑ. A heavier mass is only rough, and the interpolation's noise can make it far too light.", "Coordinates of k are in the reciprocal axes of the conventional cell."], "caution": "Some of these results are doubtful; see the notes after them.", "structure": {"cell": {"a": 4.097, "c": 23.23}, "sites": [["La", "2a", 0, 0, 0], ["La", "4e", 0, 0, 0.1664], ["Ta", "4e", 0, 0, 0.416], ["N", "2b", 0, 0, 0.5], ["N", "8g", 0, 0.5, 0.0921], ["S", "4e", 0, 0, 0.298]], "relaxed_in": "r²SCAN", "starting_structure": "a calculated one from the Alexandria database"}, "values": {"electron_mass_mₑ": 0.21, "electron_masses_by_direction_mₑ": {"in the ab plane": 0.14, "along c": "over 50"}, "electron_density_of_states_mass_mₑ": 0.61, "effective_density_of_conduction_states_at_300_K_per_cm3": 1.2e+19, "conduction_bottom_at": "Γ", "distance_to_the_next_conduction_band_eV": 0.18, "hole_mass_mₑ": 1.1, "hole_masses_by_direction_mₑ": {"in the ab plane": 0.74, "along c": "over 50"}, "hole_density_of_states_mass_mₑ": 2.6, "effective_density_of_valence_states_at_300_K_per_cm3": 1.1e+20, "valence_top_at": "zone-boundary point k = (0.5, 0.5, 0)", "distance_to_the_next_valence_band_eV": 0.0}, "ground_state": {"method": "r²SCAN", "program": "dft", "energy_above_hull_meV_per_atom": 0, "magnetic_order": "none"}, "notes_on_the_results": {"notes": ["Electrons, whose edge lies at Γ: 0.14 mₑ in the ab plane and 1400 along c, with a harmonic mean of 0.21. Their density-of-states mass, with all bands and valleys, is 0.61 mₑ. At the edge's own wavevector, the next band lies 0.23 eV higher. Among the states within 0.1 eV of the edge, that vertical distance falls to about 0.18 eV.", "Holes, whose edge lies at the zone-boundary point k = (0.5, 0.5, 0): 0.74 mₑ in the ab plane and over 270 along c, with a harmonic mean of 1.11. Their density-of-states mass, with all bands and valleys, is 2.61 mₑ. At the edge's own wavevector, the next band lies 0.02 eV lower. Among the states within 0.1 eV of the edge, that vertical distance falls to zero.", "With spin–orbit coupling the valence top is at Γ, so the holes' masses may differ from these.", "The remaining notes are on the crystal's structure and ground state.", "At its size, the gap in r²SCAN is typically 20 to 40% too narrow, by our tests, and can be under half the real one."]}, "run_times": {"this_property": ["r²SCAN single point with band energies, 2 runs (12 atoms, 128 k-points): 10 s (bands at 1 k-point) and 14 s (bands at 35 k-points) on 4 vCPUs (AMD EPYC).", "r²SCAN single point with band energies, 5 runs (12 atoms, 128 k-points): from 10 s (bands at 95 k-points) to 30 s (bands at 320 k-points) on 16 vCPUs, summing to 83 s.", "BoltzTraP2, band interpolation and Boltzmann transport (12 atoms, 8 bands, 397 irreducible k-points): 13 s on 4 vCPUs (AMD EPYC).", "Together these used 25 vCPU-minutes."]}}